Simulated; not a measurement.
{"formula": "Cu2WO4", "space_group": "P-1", "property": "point defect", "of": {"defect": "O vacancy", "site": ["O", "2i", 0.489, 0.4536, 0.658]}, "method": {"name": "HSE06 supercell at one k-point, with the atoms held where r²SCAN left them after a search in PBEsol, and corrected for its size", "program": "VASP 6.6.1, with our DFT code for the band gap and the permittivities, and pydefect 0.10.1 for the correction", "known_error": "Seven anion vacancies' levels were 0.5 eV from measured ones on average."}, "notes": ["The remaining notes are on the crystal's structure and ground state.", "r²SCAN binds monovalent Cu in oxides too weakly against divalent Cu and the metal, by about 0.1 eV for each Cu atom in our test against measurement. So it makes Cu₂O unstable against CuO and Cu, though the real one is stable.", "r²SCAN puts Cu's and Ag's filled d levels too high, so such a compound's gap is typically 0.8 to 1.5 eV too narrow, and can close."], "caution": "Some of these results are doubtful; see the notes after them.", "values": {"host_band_gap_eV": 2.34, "stable_charges": [1, 0], "further_charges_may_be_stable": true, "transition_levels": [{"charges": "+1/0", "above_valence_band_eV": 1.03, "below_conduction_band_eV": 1.31}]}, "structure": {"cell": {"a": 5.861, "b": 7.89, "c": 8.142, "alpha": 110.19, "beta": 95.1, "gamma": 93}, "sites": [["Cu", "1a", 0, 0, 0], ["Cu", "1b", 0, 0, 0.5], ["Cu", "2i", 0.1283, 0.3617, 0.0481], ["Cu", "2i", 0.143, 0.2423, 0.3368], ["Cu", "2i", 0.2193, 0.7041, 0.4013], ["W", "2i", 0.3475, 0.638, 0.7747], ["W", "2i", 0.4913, 0.072, 0.8201], ["O", "2i", 0.1341, 0.6645, 0.6025], ["O", "2i", 0.1389, 0.5415, 0.8754], ["O", "2i", 0.2493, 0.0652, 0.6696], ["O", "2i", 0.2801, 0.8215, 0.2472], ["O", "2i", 0.2921, 0.9226, 0.9488], ["O", "2i", 0.4196, 0.2871, 0.0086], ["O", "2i", 0.4342, 0.1735, 0.2867], ["O", "2i", 0.489, 0.4536, 0.658]], "relaxed_in": "r²SCAN", "starting_structure": "a calculated one from the Materials Project"}, "ground_state": {"method": "r²SCAN", "program": "our DFT code", "energy_above_hull_meV_per_atom": 54, "magnetic_order": "none"}, "notes_on_the_results": {"notes": ["Charges from +2 to 0 were calculated, in a supercell of 84 atoms whose images lie 10.1 Å apart. There, at one mean-value k-point, away from Γ, VASP relaxed nine defect structures with PBEsol, and then, with r²SCAN, the best at each charge that the defect held. A relaxation stops, often at its first step in the second functional, once it is predicted to gain under 4 meV more in the first or 8 meV in the second, and that gain is counted. One that runs out of steps may have up to 50 meV left. The size correction (after Kumagai and Oba) uses a static permittivity of 10.8 to 12.5 by axis. Of three sites it is on the one that is lowest at a charge of +2, by 0.41 and 0.98 eV in PBEsol. Its other charges were started only there, and on another site its levels may differ. Of the eight sites that O has, only three were calculated.", "VASP then ran HSE06 on three of the defect's structures and on the perfect cell, with the atoms held. Those are the states that were stable in r²SCAN or might become so, and the hybrid hasn't tested any other charge. The valence-band top is the perfect cell's highest level, moved by r²SCAN's step from its k-point to the true top, and the gap of 2.3 eV is HSE06's by our DFT code. These values leave out spin–orbit coupling, which narrows the ground state's gap by 0.05 eV.", "As the Fermi level rises through the gap, the defect's charge goes from +1 to 0. (+1/0) lies 1.03 eV above the valence-band top and 1.31 eV below the conduction-band bottom. No negative state was found to be stable in the gap.", "Counting from the valence-band top, the study from r²SCAN's energies, in the same gap, has (+1/0) at 1.14 eV.", "At a charge of +1, with one unpaired electron and 70% of the atoms' spin on one W, its nearest W (at first 1.74 Å away) moves about 0.6 Å outwards. At a charge of 0, its nearest W (at first 1.74 Å away) moves about 0.55 Å outwards.", "At a charge of +2, HSE06 leaves a force of 0.9 eV/Å, net of any in the perfect cell, on an atom of a localised state that misses being stable by 0.09 eV, so that state might gain up to some tenths of an eV by relaxing.", "No run was made at a negative charge, since the search stops where PBEsol shows no level of the defect's own for more electrons, so such a state isn't ruled out.", "The remaining notes are on the crystal's structure and ground state.", "Learned potentials relaxed some other structures of this formula and put them higher, and DFT didn't calculate them, so one may still be lower."]}, "run_times": {"this_property": ["Our DFT code, r²SCAN single point (28 atoms, 36 k-points): 11 s on 16 vCPUs (AMD EPYC).", "Our DFT code, HSE06 single point with band energies (28 atoms, 48 k-points, bands at 4 k-points): 4.4 min on 32 vCPUs (AMD EPYC).", "Our DFT code, r²SCAN single point with band energies (28 atoms, 60 k-points, bands at 4 k-points): 11 s on 16 vCPUs (AMD EPYC).", "Our DFT code, r²SCAN DFPT Γ-point phonons, permittivity and Born charges with their ground state (28 atoms, 72 k-points, further k-points of its own for the field's response): 3.0 min on 16 vCPUs (AMD EPYC).", "pydefect, finite-size charge corrections, 10 runs: 2 to 4 s each on 4 vCPUs (AMD EPYC), summing to 27 s.", "Its runs, timed or not, include those on the perfect crystal, and the semilocal search for the defect's structures."]}}